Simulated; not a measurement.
{"formula": "Ca2AgSi3", "space_group": "Fmmm", "property": "Seebeck coefficient against doping and temperature", "of": {"carriers": "holes"}, "method": {"name": "Boltzmann equation at a constant relaxation time, on r²SCAN's bands with spin–orbit coupling", "program": "The DFT code and BoltzTraP2 26.3.1", "known_error": "In our tests on six undoped semimetals at 300 K, it had the wrong sign in four, and missed the measured coefficients by 9 to 177 μV/K. In later tests with the DFT code on ScAs and WSi₂, whose bands overlap by over 1 eV, it had the right signs, and missed their small coefficients by up to 7 μV/K. Our only test on a doped crystal whose bands overlap by over 0.1 eV in r²SCAN was Cu₃SbSe₄, which is really a semiconductor, and there it missed measured coefficients by up to 340 μV/K."}, "notes": ["Each mass is that of one parabolic band with as many holes and the same conductivity or Seebeck coefficient. Those are of the holes alone, and count the undoped crystal's own among them.", "The values without an axis are for grains of all orientations side by side.", "While one sign of carrier conducts, the coefficient depends on how the relaxation time changes with energy, and not on its length. The second set of values has scattering in proportion to the density of states, which in doped crystals missed measurements by more, nearly always falling short, and sometimes had the wrong sign. Among undoped semimetals it had the measured sign in CoSi, NbP, NbAs, TaAs and ScAs, but on r²SCAN's bands not in Fe₂VAl.", "Doping only moves the Fermi level in the static crystal's bands, which is crude at 10²¹ per cm³. Phonon drag and polarons are left out, and whether the crystal can be so doped or so heated isn't calculated."], "caution": "Some of these results are doubtful; see the notes after them.", "values": {"net_doping_per_cm3": [1e+18, 1e+19, 1e+20, 1e+21], "seebeck_coefficient_microvolt_per_K": {"300 K": [-4, -4, -4, -1], "600 K": [-10, -10, -9, 1], "900 K": [-16, -16, -14, 4]}, "seebeck_coefficient_with_scattering_by_density_of_states_microvolt_per_K": {"300 K": [-5, -5, -4, -18], "600 K": [-6, -7, -8, -24], "900 K": [-8, -8, -10, -24]}, "seebeck_coefficient_by_axis_microvolt_per_K": {"a": {"300 K": [-4, -4, -4, -7], "600 K": [-12, -12, -11, -10], "900 K": [-22, -22, -20, -11]}, "b": {"300 K": [6, 6, 6, 7], "600 K": [12, 12, 12, 17], "900 K": [17, 17, 18, 27]}, "c": {"300 K": [-13, -13, -13, 0], "600 K": [-24, -24, -23, 3], "900 K": [-33, -33, -30, 6]}}, "conductivity_over_relaxation_time_1e18_per_ohm_m_s": {"300 K": [76, 76, 75, 70], "600 K": [76, 76, 76, 72], "900 K": [78, 78, 78, 75]}, "conductivity_over_relaxation_time_by_axis_1e18_per_ohm_m_s": {"a": {"300 K": [110, 110, 110, 100], "600 K": [110, 110, 110, 100], "900 K": [120, 120, 110, 100]}, "b": {"300 K": [53, 53, 53, 61], "600 K": [53, 53, 54, 61], "900 K": [54, 54, 55, 62]}, "c": {"300 K": [63, 62, 61, 48], "600 K": [63, 63, 61, 53], "900 K": [66, 66, 64, 58]}}, "undoped_seebeck_coefficient_microvolt_per_K": {"300 K": -4, "600 K": -10, "900 K": -16}, "undoped_seebeck_coefficient_with_scattering_by_density_of_states_microvolt_per_K": {"300 K": -5, "600 K": -6, "900 K": -8}, "undoped_seebeck_coefficient_by_axis_microvolt_per_K": {"a": {"300 K": -4, "600 K": -12, "900 K": -22}, "b": {"300 K": 6, "600 K": 12, "900 K": 17}, "c": {"300 K": -13, "600 K": -24, "900 K": -33}}, "undoped_conductivity_over_relaxation_time_1e18_per_ohm_m_s": {"300 K": 76, "600 K": 76, "900 K": 78}, "undoped_conductivity_over_relaxation_time_by_axis_1e18_per_ohm_m_s": {"a": {"300 K": 110, "600 K": 110, "900 K": 120}, "b": {"300 K": 53, "600 K": 53, "900 K": 54}, "c": {"300 K": 63, "600 K": 63, "900 K": 66}}, "undoped_carriers_of_each_sign_per_cm3": {"300 K": 7.8e+20, "600 K": 8.1e+20, "900 K": 8.7e+20}, "fermi_level_below_the_valence_band_top_eV": {"300 K": [0.78, 0.78, 0.8, 0.95], "600 K": [0.78, 0.78, 0.8, 0.94], "900 K": [0.78, 0.79, 0.8, 0.93]}, "conductivity_mass_in_electron_masses": {"300 K": [0.59, 0.59, 0.61, 0.78], "600 K": [0.61, 0.61, 0.63, 0.79], "900 K": [0.64, 0.64, 0.66, 0.8]}, "seebeck_mass_in_electron_masses": {"300 K": [0.39, 0.39, 0.39, 0.54], "600 K": [0.4, 0.4, 0.41, 0.63], "900 K": [0.46, 0.46, 0.48, 0.71]}, "highest_power_factor_over_relaxation_time_1e10_W_per_m_K2_s": {"600 K": 0.0071, "900 K": 0.13}, "doping_at_that_power_factor_per_cm3": {"600 K": 1e+21, "900 K": 1e+21}, "seebeck_coefficient_at_that_power_factor_microvolt_per_K": {"600 K": 1, "900 K": 4}, "overlap_of_these_bands_eV": 1.23}, "structure": {"cell": {"a": 8.295, "b": 8.657, "c": 14.351}, "sites": [["Ca", "8f", 0.25, 0.25, 0.25], ["Ca", "8h", 0, 0.2473, 0], ["Ag", "8i", 0, 0, 0.3334], ["Si", "8i", 0, 0, 0.162], ["Si", "16n", 0.2441, 0, 0.081]], "relaxed_in": "r²SCAN", "starting_structure": "a measured one from the Crystallography Open Database"}, "ground_state": {"method": "r²SCAN", "program": "dft", "energy_above_hull_meV_per_atom": 0, "magnetic_order": "none"}, "notes_on_the_results": {"notes": ["The undoped crystal's own electrons and holes change the coefficient by 10 μV/K or more up to 10²¹ per cm³ at 300 K, up to 10²¹ at 600 K and up to 10²¹ at 900 K, and the second set's often at heavier doping and lower temperature too. Those values, of which some even have their sign reversed, hang on the overlap, and on giving electrons and holes the same relaxation time. r²SCAN can close a real gap. HSE06 gives these bands no gap.", "The bands have an overlap of 1.23 eV, against an overlap of 1.25 eV without spin–orbit coupling. A narrow gap or an overlap can change much with the method, and these results with it.", "Within 0.3 eV of their top, the valence bands have maxima at the zone-boundary point k = (1, 0, 0) (one valley). Here k is in the reciprocal axes of the conventional cell. Valleys with a barrier of under 15 meV between them count as one.", "BoltzTraP2 interpolated the bands from 723 k-points that symmetry leaves distinct, and misses further points in and around the overlap by about 7 meV.", "If the real crystal has a gap, even HSE06 may leave it too narrow or closed, since the structure was relaxed without one, which can move the bonds that set it.", "The undoped values hang on the overlap, and the coefficient above all on the assumption that electrons and holes have the same relaxation time.", "The highest power factor is sought among the dopings of 10¹⁷ to 10²¹ per cm³ that give the coefficient the carriers' own sign, and leave the Fermi level within 0.5 eV of the overlap. At 600 and 900 K it is still rising at one of those limits. At 300 K there is no such doping. At 600 and 900 K its coefficient is under 100 μV/K in size, so the carriers' own conduction of heat would leave a poor thermoelectric."]}, "run_times": {"this_property": ["r²SCAN+SOC single point with band energies, 4 runs (12 atoms, 200 k-points): from 24 s (bands at 32 k-points) to 88 s (bands at 262 k-points) on 16 vCPUs (AMD EPYC), summing to 4.4 min.", "BoltzTraP2, band interpolation and Boltzmann transport (12 atoms, 13 bands, 723 irreducible k-points): 17 s on 4 vCPUs (AMD EPYC).", "BoltzTraP2, band interpolation and search for valleys (12 atoms, 13 bands, 723 irreducible k-points): 12 s on 4 vCPUs (AMD EPYC).", "Together these used 72 vCPU-minutes."]}}